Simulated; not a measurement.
{"property": "core-level binding energies and their shifts (XPS)", "surface": "diamond(111), with one H on each top C atom", "species": "O (oxygen atom), after a reaction on the surface. It has become OH (with H from the slab, bonded to the surface's C). Within the slab 1 C–H bond opened.", "structure_from": "r²SCAN+rVV10 in our DFT code relaxed it, after a search with a learned potential. That search was for the whole adsorbate and met this product on the way, so other products may lie lower, and the barrier to it wasn't calculated. In that functional it lies at -4.49 eV from the clean slab and the free adsorbate.", "series": ["Core levels of the products of the adsorption of single atoms on diamond(111), with one H on each top C atom, changing the element", "Core levels of the products of the adsorption of OHx on diamond(111), with one H on each top C atom, changing the number of H", "Core levels of the products of the adsorption of O on the H-ended close-packed faces of group IV, changing the crystal"], "slab": "The slab was cut from the bulk crystal, with 3 bilayers and an H-capped back. The lowest bilayer and its H are held. Here its cell has 96 C, 32 H and O in all, on 0.88 nm², which makes 1.14 of the added species per nm².", "definition": "A binding energy is the energy that takes one electron out of that atom's core shell, with the other electrons relaxed and the nuclei held, as in the main line of an X-ray photoelectron spectrum (XPS). It counts from the clean face's vacuum level, with the substrate's own lines held where they are on the clean face, as spectra are aligned in practice. A measured spectrum counts from the sample's Fermi level, and so lies several eV lower, so it's the distances between the lines here, the substrate's included, that compare with one. A shift is this line less the other, so that a positive one is a higher binding energy. Its initial-state part is the change in the depth of the shell's Kohn–Sham level without a hole, and its final-state part is the rest, which is negative where the hole is better screened. Satellites, multiplets and vibrations are left out.", "method": "Plane-wave PAW DFT in VASP 6.6.1, in r²SCAN, HSE06 and PBEsol, all on that one structure, with a cutoff of 450 eV, real-space projectors, Gaussian smearing of 0.05 eV, a shifted 2×2 mesh, and the Coulomb kernel cut off across the vacuum. The PAW files are C, H and O. Each energy is the difference of two self-consistent total energies, with and without the hole (ΔSCF). The hole is spherical and has no spin, and the rest of the core is frozen. The runs have no spin. The electron leaves the slab. Our own classical correction turns the thin slab, with a hole in every cell, into a thick solid with one hole. It treats the hole as a charge in a layered dielectric (after Komsa and Pasquarello, Phys. Rev. Lett. 110, 095505, 2013), whose permittivity is the slab's own answer to a field in r²SCAN. With a hole the bands' fillings are held, with few or no empty bands, so VASP's warnings of too few bands and of their order are expected. The energy is minimised until a step gains under 3 meV, or for at most 16 steps (twice, if those still gain over 30), in PBEsol from the ground state's orbitals, and then in each other functional from the last one's. That aims at the state which grows out of the ground state, though where the hole pulls an empty level down, electrons can drift into it. HSE06 took one point of that mesh, plus r²SCAN's change from there to the whole mesh. Charges are Bader's, from critic2, and count the hole's own. They're only a rough guide to a shift, since a hole makes its atom's basin swell, and the border between two atoms of one element moves easily. So a species' gain of Bader electrons overstates what the hole draws from the slab, most of all where its atom is bonded to the surface. A bond here is a distance within about 0.4 Å of the sum of two covalent radii.", "scale": "The calculation gives only differences, so each functional is made to match one measured line of each element, which no shift depends on: O 1s at 539.9 eV in H2O gas (as given by Ozaki et al., 2016); C 1s at 290.84 eV in CH4 gas (as given by Wang and Chong, 2025).", "known_errors": "Our lab check was on bare and ended faces of Si, Ge, diamond and SiC, small organic molecules on Si and Ge, and bare III–V faces. r²SCAN missed 31 measured shifts between two lines of one element in one sample by 0.12 eV on average, or 25% of their mean size (HSE06 by 0.12 eV and PBEsol by 0.14 eV), and by 0.6 at most, and had the right sign in 24 of the 25 of 0.2 eV or more. It missed 6 distances between lines of unlike elements by 0.17 eV on average, or 0.06% (HSE06 by 0.16 eV and PBEsol by 0.24 eV), and by 0.3 at most. In a change of those from one species or surface to another it missed by 0.23 eV, or 25% of the changes' mean size. That met our own marks. On the molecules by which we chose the PAW files, r²SCAN's shifts differed on average from those of all-electron PySCF, whose whole core relaxes, by 0.03 eV for O (2%; 8 molecules; 0.05 eV in the final-state part alone) and 0.05 eV for C (1%; 10 molecules; 0.03 eV in the final-state part alone). In tests on a few insulators and semiconductors, a line moved by 0.03 eV on average and 0.16 at most with the holes twice as far apart, at the same coverage (21 holes, in PBEsol); by 0.03 eV on average and 0.10 at most with a thicker slab (9 holes, in PBEsol); by 0.01 eV on average and 0.08 at most with a finer k-mesh (15 holes, in PBEsol); by 0.03 eV on average and 0.13 at most with a cutoff of 600 eV and exact projectors (9 holes, in r²SCAN). No shift of a surface species from a free molecule was checked against measurements, and such a one also has the error of the face's vacuum level. The lines are for this coverage, and include the field of the species in the other cells. In three PBEsol tests outside metals, a quarter of the coverage moved a line by 0.14 to 0.37 eV, or 14 to 27% of the species' change to the vacuum level. A line also depends on its structure: bonds 0.02 Å shorter moved one molecule's Hf 4f by 0.22 eV.", "substrate": {"about": "Its own lines are of a hole on one atom near the clean slab's middle, which is only 2 Å under its outermost atoms, moved by their initial-state shifts to the mean of that element's atoms there.", "binding_energy_eV": {"C 1s": {"r²SCAN": 288.2, "HSE06": 288.22, "PBEsol": 288.37}}, "electronic_permittivity_in_the_slab's_middle_in_r²SCAN": 6.3, "change_of_the_vacuum_level_from_the_clean_face's_in_r²SCAN_eV": 0.14}, "lines": [{"line": "O 1s", "atom": "O1", "which_is": "O in OH, bonded to H, and to C of the surface", "atoms_like_it_with_itself": 1, "bond_lengths_ang": {"H": [0.96], "surface C": [1.44]}, "height_over_the_clean_face's_outermost_heavy_atom_ang": 1.5, "binding_energy_eV": {"r²SCAN": 536.45, "HSE06": 536.4, "PBEsol": 536.51}, "shifts": [{"from": "free H2O's O bonded to 2 H", "eV": {"r²SCAN": -3.45, "HSE06": -3.5, "PBEsol": -3.39}, "initial-state_part_in_r²SCAN_eV": -0.38, "final-state_part_in_r²SCAN_eV": -3.07}], "in_r²SCAN": {"bader_charge_without_and_with_the_hole_e": [-1.19, -0.72], "species'_gain_of_bader_electrons_with_the_hole": 0.34, "correction_for_the_hole's_images_already_included_eV": 2.73}}, {"line": "C 1s", "atom": "C2", "which_is": "surface C bonded to 3 C, and to O of the species", "atoms_like_it_with_itself": 1, "bond_lengths_ang": {"C": [1.54, 1.54, 1.54], "species O": [1.44]}, "height_over_the_clean_face's_outermost_heavy_atom_ang": 0.0, "binding_energy_eV": {"r²SCAN": 289.78, "HSE06": 289.84, "PBEsol": 289.9}, "shifts": [{"from": "the substrate's own line", "eV": {"r²SCAN": 1.58, "HSE06": 1.61, "PBEsol": 1.53}, "initial-state_part_in_r²SCAN_eV": 1.28, "final-state_part_in_r²SCAN_eV": 0.3}], "in_r²SCAN": {"bader_charge_without_and_with_the_hole_e": [0.48, -0.54], "correction_for_the_hole's_images_already_included_eV": 2.55}}], "agreement_of_the_functionals": {"shifts_whose_sign_they_agree_on": 2, "shifts_whose_sign_they_disagree_on": 0, "their_mean_span": "0.10 eV, or 4% of the shifts' mean size"}, "clean_face's_top_atoms'_binding_energies_in_r²SCAN_eV": ["C bonded to H and 3 C, 0.0 Å deep: 288.34", "C bonded to 4 C, 0.5 Å deep: 288.39"], "structure": {"about": "In Å, with z along the outward normal. The atoms with lines are numbered, and the rest of the species and the slab's nearest atoms follow.", "cell_ang": [[10.062, 0.0, 0.0], [-5.031, 8.714, 0.0], [0.0, 0.0, 18.0]], "atoms": ["O1 0.00 0.00 0.00", "C2 -0.07 -0.04 -1.43", "H -0.78 -0.43 0.35", "C 1.18 0.68 -1.93", "C -0.08 -1.50 -1.93", "C -1.34 0.69 -1.93", "H -2.63 -0.04 -0.35", "H -1.35 -2.25 -0.35", "H 1.18 2.14 -0.35", "H 2.44 -0.04 -0.35", "C -0.08 -1.49 -3.48", "C -1.33 0.68 -3.48", "C 1.18 0.68 -3.48", "C 1.18 2.14 -1.45", "C 2.44 -0.05 -1.45", "C -1.34 2.14 -1.45", "C 1.18 -2.23 -1.45", "C -1.34 -2.23 -1.45", "C -2.60 -0.05 -1.45", "H -1.34 2.14 -0.35", "H 1.19 -2.23 -0.35", "C 1.18 -0.77 -4.00", "C -0.08 1.41 -4.00", "C -1.33 -0.77 -4.00", "C -0.08 2.86 -1.94", "C 2.44 -1.50 -1.94", "C -2.59 -1.50 -1.94"]}, "run_times": ["the ground state of a slab in VASP, in PBEsol and then r²SCAN, with its answer to a field (129 atoms): 308 s on 16 vCPUs (Intel Xeon).", "the ground state of a slab in VASP, in PBEsol and then r²SCAN and then HSE06 (129 atoms): 389 s on 16 vCPUs (AMD EPYC).", "a core hole of a slab in VASP, in PBEsol and then r²SCAN, 2 runs (129 atoms): 180 to 217 s each on 16 vCPUs (AMD EPYC).", "a core hole of a slab in VASP, in PBEsol and then r²SCAN and then HSE06, 2 runs (129 atoms): 216 to 300 s each on 16 vCPUs (AMD EPYC)."]}